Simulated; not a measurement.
{"material": "amorphous SiO₂/largely crystalline HfO₂ with an oxide layer of 75% Sr and 25% Te", "family": "dipole layers between amorphous silica and largely crystalline hafnia", "design": {"dopant": "Te", "codopant": "Sr", "share": 75}, "added_cations_1e14_per_cm2": {"Sr": 5.44, "Te": 1.81}, "method": "Learned potentials made this structure. NEP89 quenched the two films, and PET-MAD relaxed them, and then, with every mass set to 25 u, melted the middle of the stack at 5000 K, held it at 3200 K for 4.5 ps, cooled it to 1400 K in 9 ps and then to 100 K, and relaxed it. r²SCAN at 500 eV (PAW, Γ point, dipole correction) then relaxed it for up to 12 steps, towards 0.12 eV/Å. Atoms tagged 0 stayed where the potentials put them, and those tagged 2 moved as one body. The undoped stacks' and crystalline oxides' values were calculated beforehand in the DFT code, with the same PAW files. A threshold shift is the vacuum step of a blank, which is the same stack with a layer of HfO₂, less this stack's.", "check_against_measurements": "This method missed its check: for six elements, differences between mean shifts were 0.32 V off, where 0.25 was allowed and predicting no change gives 0.44. That supports a large change's direction, and not its size. The other quantities are unchecked. Measured with Sr alone, in other stacks: the most negative of five caps of unknown dose (Kirsch et al., Applied Physics Letters, 2008), whose shifts were 0.25 to 0.6 V in size (Sivasubramani et al., VLSI Symposium 2007). No measured shift was compared for Te.", "limits": "There is no silicon channel, gate metal or fixed charge, and the layer was put at the interface by hand. The potentials have no explicit long-range electrostatics. PET-MAD's energies favour large dipoles more than r²SCAN's do, so it probably exaggerates differences between layers. The slab's free faces can set its gap. The melt's height is fixed by an assumed volume for each oxide, which the added thickness mostly repeats.", "note": "This is one small glass. Its step scatters from glass to glass by 0.6 to 1.2 V, depending on the layer, so only the mean of many is a prediction. A state's shares are as the DFT code divides it among the atoms, and another division would give other shares.", "zero_of_the_shifts": "The blank only adds HfO₂ to HfO₂, which should shift nothing, yet its vacuum step lies 0.26 ± 0.05 V from that of the stack with no layer, for an unknown cause. So the zero of these shifts is unsure by about that much, and those from the blank were mostly more negative than the measured ones.", "threshold_shift_of_all_cells_V": {"mean": -1.175, "standard_error": 0.09, "cells": 128, "mean_from_the_stack_with_no_layer": -0.911}, "r2SCAN": {"vacuum_step_hafnia_less_silica_eV": -2.153, "slab_gap_eV": 2.628, "highest_filled_state_shares": {"O": 0.95, "Si": 0.04, "Hf": 0.0, "Te": 0.0, "Sr": 0.01}, "lowest_empty_state_shares": {"O": 0.4, "Si": 0.0, "Hf": 0.58, "Te": 0.01, "Sr": 0.01}, "threshold_shift_V": 0.758, "largest_force_left_eV_per_angstrom": 0.068, "dopants": {"Sr": {"effective_coordination_number": 5.48, "oxygen_bond_angstrom": 2.552, "share_of_its_oxygens_on_Si": 0.45, "share_of_its_oxygens_on_Hf": 0.65}, "Te": {"effective_coordination_number": 2.91, "oxygen_bond_angstrom": 1.871, "share_of_its_oxygens_on_Si": 0.17, "share_of_its_oxygens_on_Hf": 0.17}}, "Si_O_Si_bridges": 39, "oxygens_on_one_Si": 18, "O_O_bonds": 0}, "structure_from_the_learned_potentials": {"cell_angstrom": [10.5, 10.5, 29.0], "elements": "O O Si O Si O O O O O Si Si O O O O O O O Si O O Si O O O O O Si O O O O Si O Si O Si O O Si O O O Si O O O Si O Si Si Si Si Si O O O O O O O O O Si Si Si Si O Si O Si O O O Hf O O O O O O O Hf Hf O O O O O Hf Hf O O O O O O Hf Hf O O Hf O Hf O O Hf Hf O Hf Hf O O Hf O Hf O O Hf O O O O O O Hf O Hf O O Hf O O O Hf O Hf Hf O O Hf Hf O O O O Te Sr O O O Sr O Te Sr Sr O O O Sr Sr", "tags": "111011001000011111000100110010101011101010011011010000000011000001111111212212121112222111212211112111111221122112221222212122221122111211222112111111111111111111", "positions_angstrom": [[5.521, 3.934, 14.042], [0.302, 2.949, 11.809], [2.002, 0.568, 9.265], [2.556, 7.418, 8.5], [10.22, 1.558, 11.179], [2.395, 5.769, 14.455], [2.048, 0.667, 7.673], [3.734, 3.728, 5.739], [1.654, 9.527, 9.668], [0.396, 8.59, 7.456], [4.088, 7.032, 8.15], [5.14, 9.681, 6.621], [4.251, 5.845, 7.062], [4.779, 10.134, 11.594], [2.941, 7.057, 11.211], [1.344, 8.19, 14.187], [0.56, 7.219, 9.911], [1.076, 5.318, 11.631], [7.866, 5.01, 7.35], [4.957, 4.532, 6.424], [5.914, 10.472, 7.822], [8.16, 0.068, 9.11], [1.022, 4.642, 8.313], [4.654, 8.32, 7.36], [6.171, 1.455, 10.209], [6.427, 8.879, 9.975], [7.579, 8.41, 7.651], [7.849, 2.363, 8.09], [9.574, 9.346, 16.55], [9.134, 9.117, 5.579], [10.14, 0.34, 12.241], [1.551, 3.405, 7.401], [7.109, 4.111, 9.708], [1.189, 8.236, 8.804], [7.285, 9.61, 12.414], [1.759, 6.233, 10.472], [5.427, 7.656, 11.976], [7.139, 3.821, 8.17], [4.693, 5.141, 11.671], [9.204, 5.132, 5.207], [10.496, 2.437, 14.787], [6.347, 9.361, 5.545], [3.873, 10.435, 5.948], [2.221, 5.152, 9.316], [6.044, 9.086, 11.529], [7.524, 7.031, 5.464], [8.953, 4.886, 11.854], [0.75, 1.333, 9.934], [2.306, 0.413, 6.089], [3.444, 0.998, 9.84], [7.704, 5.474, 5.802], [7.001, 9.549, 8.645], [0.225, 5.644, 5.595], [2.143, 3.384, 5.86], [7.676, 8.526, 6.026], [5.615, 3.677, 7.641], [6.231, 4.824, 5.395], [2.024, 1.841, 5.356], [4.87, 6.716, 9.506], [8.695, 1.952, 10.727], [0.423, 7.21, 5.139], [0.58, 5.734, 7.189], [1.295, 9.807, 5.424], [1.266, 4.502, 5.03], [0.193, 8.676, 5.864], [4.544, 6.587, 11.101], [10.244, 4.385, 11.147], [7.67, 1.579, 9.503], [10.385, 4.296, 9.466], [4.702, 1.142, 10.897], [4.352, 2.16, 12.033], [3.978, 3.386, 17.182], [9.197, 6.912, 22.135], [2.118, 0.612, 18.169], [7.448, 9.665, 23.908], [5.7, 8.376, 23.529], [0.331, 6.286, 16.1], [2.202, 4.392, 21.945], [3.932, 5.674, 20.277], [3.952, 1.982, 23.967], [4.492, 3.386, 18.705], [6.142, 5.884, 18.052], [4.15, 1.98, 16.335], [9.204, 3.133, 23.533], [0.449, 0.548, 22.434], [5.706, 4.384, 21.948], [0.453, 1.982, 23.962], [0.612, 8.321, 19.65], [8.625, 7.902, 19.107], [6.803, 0.439, 14.906], [9.198, 8.377, 23.527], [0.458, 4.298, 17.033], [3.945, 9.666, 23.903], [7.449, 7.224, 23.955], [5.59, 8.574, 16.489], [3.845, 0.41, 20.307], [7.438, 3.391, 19.455], [7.493, 5.734, 20.375], [7.449, 5.793, 22.429], [9.111, 4.502, 19.813], [0.072, 2.086, 16.426], [1.407, 1.663, 14.365], [5.731, 10.32, 19.741], [0.42, 0.387, 20.316], [2.235, 6.633, 19.807], [3.947, 7.226, 23.954], [3.949, 4.421, 23.9], [2.126, 9.842, 19.676], [10.228, 7.156, 17.994], [0.445, 9.667, 23.899], [3.948, 5.795, 22.429], [8.401, 0.22, 13.669], [7.619, 0.297, 20.264], [7.454, 1.98, 23.97], [3.95, 0.548, 22.441], [0.451, 4.423, 23.896], [5.884, 4.704, 19.651], [5.703, 9.635, 21.95], [2.2, 6.914, 22.131], [5.704, 3.13, 23.535], [2.202, 1.662, 22.146], [3.294, 10.198, 15.551], [5.699, 6.908, 22.138], [0.382, 5.724, 20.336], [2.197, 9.638, 21.945], [9.202, 4.387, 21.945], [2.202, 3.134, 23.531], [5.703, 1.659, 22.153], [6.86, 7.673, 17.808], [3.078, 8.239, 18.97], [9.2, 1.663, 22.149], [7.451, 0.545, 22.442], [2.312, 3.304, 17.203], [5.955, 8.504, 19.31], [5.942, 0.529, 17.898], [2.198, 8.378, 23.524], [8.639, 7.979, 16.637], [5.312, 0.026, 16.081], [0.449, 5.797, 22.423], [7.454, 4.421, 23.903], [9.194, 9.638, 21.948], [9.313, 9.636, 19.83], [2.192, 1.232, 16.309], [0.45, 7.227, 23.951], [9.1, 2.065, 14.091], [10.436, 3.304, 18.833], [0.545, 8.788, 16.968], [0.669, 6.418, 14.17], [8.126, 1.945, 17.632], [9.517, 9.958, 15.081], [9.304, 5.348, 17.924], [9.124, 10.275, 17.833], [3.138, 3.919, 12.967], [1.61, 5.898, 18.083], [6.106, 4.844, 15.515], [6.775, 3.863, 11.893], [2.865, 7.695, 16.25], [0.196, 4.039, 14.979], [6.856, 3.461, 16.444], [4.33, 4.743, 16.362], [2.141, 2.788, 19.81], [1.997, 10.053, 12.913]]}, "structure_after_r2SCAN": {"cell_angstrom": [10.5, 10.5, 29.0], "elements": "O O Si O Si O O O O O Si Si O O O O O O O Si O O Si O O O O O Si O O O O Si O Si O Si O O Si O O O Si O O O Si O Si Si Si Si Si O O O O O O O O O Si Si Si Si O Si O Si O O O Hf O O O O O O O Hf Hf O O O O O Hf Hf O O O O O O Hf Hf O O Hf O Hf O O Hf Hf O Hf Hf O O Hf O Hf O O Hf O O O O O O Hf O Hf O O Hf O O O Hf O Hf Hf O O Hf Hf O O O O Te Sr O O O Sr O Te Sr Sr O O O Sr Sr", "tags": "111011001000011111000100110010101011101010011011010000000011000001111111212212121112222111212211112111111221122112221222212122221122111211222112111111111111111111", "positions_angstrom": [[5.539, 4.032, 14.008], [0.304, 2.925, 11.764], [1.958, 0.573, 9.257], [2.556, 7.418, 8.5], [10.19, 1.552, 11.129], [2.458, 5.833, 14.377], [2.048, 0.667, 7.673], [3.734, 3.728, 5.739], [1.646, 9.529, 9.676], [0.396, 8.59, 7.456], [4.088, 7.032, 8.15], [5.14, 9.681, 6.621], [4.251, 5.845, 7.062], [4.745, 10.077, 11.555], [2.948, 7.051, 11.206], [1.406, 8.23, 14.116], [0.563, 7.214, 9.908], [1.104, 5.295, 11.614], [7.866, 5.01, 7.35], [4.957, 4.532, 6.424], [5.914, 10.472, 7.822], [8.12, 0.092, 9.148], [1.022, 4.642, 8.313], [4.654, 8.32, 7.36], [6.106, 1.456, 10.21], [6.421, 8.851, 9.958], [7.579, 8.41, 7.651], [7.849, 2.363, 8.09], [9.642, 9.33, 16.441], [9.134, 9.117, 5.579], [10.167, 0.322, 12.182], [1.551, 3.405, 7.401], [7.121, 4.025, 9.722], [1.189, 8.236, 8.804], [7.256, 9.612, 12.399], [1.769, 6.229, 10.456], [5.432, 7.622, 11.98], [7.139, 3.821, 8.17], [4.684, 5.1, 11.621], [9.204, 5.132, 5.207], [10.583, 2.429, 14.678], [6.347, 9.361, 5.545], [3.873, 10.435, 5.948], [2.228, 5.149, 9.303], [6.036, 9.055, 11.505], [7.524, 7.031, 5.464], [8.986, 4.894, 11.859], [0.658, 1.327, 9.843], [2.306, 0.413, 6.089], [3.353, 1.028, 9.925], [7.704, 5.474, 5.802], [7.001, 9.549, 8.645], [0.225, 5.644, 5.595], [2.143, 3.384, 5.86], [7.676, 8.526, 6.026], [5.615, 3.677, 7.641], [6.231, 4.824, 5.395], [2.024, 1.841, 5.356], [4.872, 6.712, 9.502], [8.638, 1.939, 10.775], [0.423, 7.21, 5.139], [0.58, 5.734, 7.189], [1.295, 9.807, 5.424], [1.266, 4.502, 5.03], [0.193, 8.676, 5.864], [4.544, 6.562, 11.091], [10.26, 4.38, 11.138], [7.615, 1.614, 9.517], [10.384, 4.297, 9.461], [4.665, 1.119, 10.927], [4.333, 2.059, 12.139], [4.062, 3.393, 17.08], [9.312, 6.873, 22.024], [2.232, 0.575, 18.038], [7.562, 9.626, 23.797], [5.815, 8.337, 23.418], [0.362, 6.272, 15.991], [2.317, 4.353, 21.834], [4.037, 5.653, 20.171], [4.066, 1.943, 23.856], [4.591, 3.368, 18.6], [6.218, 5.909, 17.972], [4.25, 1.998, 16.223], [9.319, 3.095, 23.422], [0.564, 0.509, 22.323], [5.82, 4.345, 21.837], [0.568, 1.943, 23.851], [0.712, 8.305, 19.544], [8.719, 7.909, 19.005], [6.908, 0.487, 14.868], [9.313, 8.338, 23.416], [0.554, 4.299, 16.909], [4.06, 9.628, 23.792], [7.564, 7.186, 23.844], [5.673, 8.585, 16.396], [3.944, 0.386, 20.2], [7.534, 3.368, 19.297], [7.604, 5.698, 20.267], [7.564, 5.754, 22.318], [9.21, 4.448, 19.691], [0.163, 2.096, 16.321], [1.48, 1.629, 14.259], [5.848, 10.352, 19.629], [0.545, 0.372, 20.205], [2.334, 6.606, 19.684], [4.061, 7.188, 23.844], [4.064, 4.383, 23.79], [2.241, 9.815, 19.549], [10.314, 7.14, 17.891], [0.56, 9.629, 23.788], [4.063, 5.756, 22.318], [8.467, 0.218, 13.565], [7.735, 0.281, 20.171], [7.568, 1.941, 23.859], [4.065, 0.509, 22.33], [0.566, 4.384, 23.785], [5.987, 4.691, 19.536], [5.818, 9.596, 21.839], [2.315, 6.876, 22.02], [5.819, 3.092, 23.424], [2.317, 1.624, 22.036], [3.389, 10.208, 15.43], [5.814, 6.87, 22.027], [0.492, 5.696, 20.229], [2.312, 9.599, 21.834], [9.317, 4.348, 21.834], [2.317, 3.095, 23.42], [5.817, 1.62, 22.042], [6.938, 7.693, 17.716], [3.168, 8.208, 18.834], [9.315, 1.624, 22.038], [7.566, 0.507, 22.331], [2.401, 3.292, 17.104], [6.038, 8.535, 19.212], [6.042, 0.545, 17.79], [2.313, 8.34, 23.413], [8.705, 7.969, 16.535], [5.396, 0.037, 15.978], [0.563, 5.758, 22.312], [7.569, 4.382, 23.792], [9.308, 9.599, 21.837], [9.421, 9.641, 19.712], [2.293, 1.232, 16.184], [0.565, 7.188, 23.84], [9.153, 2.063, 14.049], [10.546, 3.284, 18.72], [0.615, 8.782, 16.866], [0.742, 6.471, 14.078], [8.196, 1.95, 17.381], [9.566, 9.931, 14.969], [9.404, 5.332, 17.834], [9.197, 10.27, 17.721], [3.159, 3.905, 12.967], [1.7, 5.881, 17.965], [6.145, 4.959, 15.446], [6.816, 3.868, 11.912], [2.983, 7.718, 16.128], [0.349, 4.023, 14.842], [6.952, 3.595, 16.335], [4.39, 4.782, 16.308], [2.224, 2.74, 19.683], [2.119, 10.058, 12.78]]}, "run_times": ["melt and quench of 2 cells with the learned potential PET-MAD, 64 runs (162 atoms): 2,706 to 5,179 s each on 4 vCPUs (AMD EPYC, Intel Xeon).", "r²SCAN relaxation, 128 runs (162 atoms): 121 to 1,333 s each on 16 vCPUs (AMD EPYC, Intel Xeon).", "HSE06 single point, 4 runs (162 atoms): 609 to 1,243 s each on 16 vCPUs (AMD EPYC, Intel Xeon)."]}